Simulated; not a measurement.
{"material": "amorphous SiO₂/largely crystalline HfO₂ with an oxide layer of 50% Tb and 50% W", "family": "dipole layers between amorphous silica and largely crystalline hafnia", "design": {"dopant": "W", "codopant": "Tb", "share": 50}, "added_cations_1e14_per_cm2": {"Tb": 3.63, "W": 3.63}, "method": "Learned potentials made this structure. NEP89 quenched the two films, and PET-MAD relaxed them, and then, with every mass set to 25 u, melted the middle of the stack at 5000 K, held it at 3200 K for 4.5 ps, cooled it to 1400 K in 9 ps and then to 100 K, and relaxed it. r²SCAN in our DFT code at 500 eV (PAW, Γ point, dipole correction) then relaxed it for up to 12 steps, towards 0.12 eV/Å. Atoms tagged 0 stayed where the potentials put them, and those tagged 2 moved as one body. The undoped stacks' and crystalline oxides' values were calculated beforehand in our DFT code, with the same PAW files. A threshold shift is the vacuum step of a blank, which is the same stack with a layer of HfO₂, less this stack's. The learned potential is poor for open 4f shells, so it melted Y in place of Tb, and only the DFT relaxation tells the two apart. There Tb is trivalent, with its 4f electrons held in the core, so their levels are left out of the gap.", "check_against_measurements": "This method missed its check: for six elements, differences between mean shifts were 0.32 V off, where 0.25 was allowed and predicting no change gives 0.44. That supports a large change's direction, and not its size. The other quantities are unchecked. No measured shift was compared for Tb. No measured shift was compared for W.", "limits": "There is no silicon channel, gate metal or fixed charge, and the layer was put at the interface by hand. The potentials have no explicit long-range electrostatics. PET-MAD's energies favour large dipoles more than r²SCAN's do, so it probably exaggerates differences between layers. The slab's free faces can set its gap. The melt's height is fixed by an assumed volume for each oxide, which the added thickness mostly repeats.", "note": "This is one small glass. Its step scatters from glass to glass by 0.6 to 1.2 V, depending on the layer, so only the mean of many is a prediction. A state's shares are as our DFT code divides it among the atoms, and another division would give other shares.", "caution": "Some of these results are doubtful; see the notes after them.", "zero_of_the_shifts": "The blank only adds HfO₂ to HfO₂, which should shift nothing, yet its vacuum step lies 0.26 ± 0.05 V from that of the stack with no layer, for an unknown cause. So the zero of these shifts is unsure by about that much, and those from the blank were mostly more negative than the measured ones. This layer's mean shift is negative from the blank and positive from the stack with no layer, so the calculation doesn't show which way it moves a threshold.", "threshold_shift_of_all_cells_V": {"mean": -0.208, "standard_error": 0.063, "cells": 125, "mean_from_the_stack_with_no_layer": 0.048}, "r2SCAN": {"vacuum_step_hafnia_less_silica_eV": -2.201, "slab_gap_eV": 2.827, "highest_filled_state_shares": {"O": 0.95, "Si": 0.04, "Hf": 0.0, "W": 0.0, "Tb": 0.01}, "lowest_empty_state_shares": {"O": 0.41, "Si": 0.0, "Hf": 0.04, "W": 0.52, "Tb": 0.03}, "threshold_shift_V": 1.232, "largest_force_left_eV_per_angstrom": 0.103, "dopants": {"Tb": {"effective_coordination_number": 5.37, "oxygen_bond_angstrom": 2.267, "share_of_its_oxygens_on_Si": 0.09, "share_of_its_oxygens_on_Hf": 0.5}, "W": {"effective_coordination_number": 4.2, "oxygen_bond_angstrom": 1.813, "share_of_its_oxygens_on_Si": 0.0, "share_of_its_oxygens_on_Hf": 0.41}}, "Si_O_Si_bridges": 47, "oxygens_on_one_Si": 2, "O_O_bonds": 0}, "structure_from_the_learned_potentials": {"cell_angstrom": [10.5, 10.5, 30.0], "elements": "O O O Si O O Si O O Si Si Si O O Si Si O Si O Si O Si Si Si O O Si O Si O O O Si Si O O Si O O Si O O Si O O O O O O O O O O Si O Si Si O O Si O O O O O O O O Si O O O O Hf Hf O O O O O O O O Hf Hf O O Hf O O O Hf O O O O Hf Hf O O O O Hf O Hf O O O Hf O Hf Hf O O O O O Hf Hf Hf O O O Hf Hf O O Hf O Hf O O O Hf O Hf O O O O Hf O Hf O O O O O O O W W Tb O W O Tb O Tb Tb O O O O O O O O W O", "tags": "01101111001111000100001000001101110101111011110100001100111001111000101021211221222121121211111111222211122221221211122112212211122222112112221111111111111111111111111111", "positions_angstrom": [[9.99, 1.163, 5.3], [6.514, 1.209, 10.961], [3.898, 8.359, 12.785], [6.334, 0.602, 7.089], [10.024, 8.222, 9.268], [8.721, 2.414, 12.21], [8.578, 3.882, 11.662], [0.262, 9.192, 11.392], [8.33, 4.993, 7.792], [7.31, 4.896, 9.056], [10.407, 1.721, 9.207], [4.038, 8.433, 9.646], [8.203, 9.703, 10.684], [0.49, 2.828, 10.217], [10.016, 8.405, 7.68], [2.273, 7.023, 6.91], [2.165, 5.665, 6.011], [7.419, 6.473, 11.522], [5.89, 4.426, 8.376], [10.462, 2.546, 6.089], [2.137, 4.033, 8.081], [7.879, 7.685, 5.866], [3.703, 4.176, 11.712], [8.198, 4.75, 6.175], [9.816, 9.944, 7.179], [5.176, 10.099, 6.537], [4.969, 8.501, 6.759], [7.59, 0.715, 6.071], [5.675, 1.694, 12.336], [7.076, 6.241, 9.929], [8.616, 7.689, 7.304], [4.748, 2.982, 11.96], [0.858, 4.072, 11.172], [9.401, 8.6, 10.718], [2.608, 6.528, 8.434], [8.045, 3.879, 10.092], [9.007, 10.452, 5.854], [2.166, 3.742, 12.098], [3.695, 4.499, 10.11], [7.573, 0.507, 9.925], [2.461, 10.386, 11.68], [3.49, 7.952, 6.315], [4.563, 7.023, 12.095], [8.778, 7.37, 11.557], [8.861, 1.393, 9.516], [4.696, 0.47, 12.845], [8.546, 9.016, 5.102], [7.611, 5.055, 12.294], [6.987, 0.029, 8.454], [0.841, 7.789, 6.959], [8.214, 6.169, 5.332], [1.482, 3.083, 5.728], [4.113, 7.086, 10.533], [3.947, 9.824, 12.029], [6.249, 7.796, 6.021], [5.566, 3.624, 6.977], [2.492, 5.126, 9.226], [6.168, 7.206, 12.224], [0.85, 0.426, 9.489], [2.477, 4.132, 6.496], [10.492, 2.224, 7.671], [10.124, 5.918, 20.658], [4.708, 9.582, 10.595], [2.462, 8.924, 9.526], [4.097, 5.533, 12.544], [5.664, 2.043, 7.289], [4.088, 3.887, 6.348], [4.992, 8.235, 8.348], [1.492, 9.843, 10.499], [6.736, 4.058, 5.928], [1.248, 5.33, 10.222], [9.41, 3.754, 5.745], [3.544, 0.444, 22.884], [8.942, 0.335, 20.803], [2.132, 5.701, 23.369], [2.422, 9.238, 21.281], [4.928, 2.254, 21.051], [8.753, 2.203, 24.848], [8.754, 9.198, 24.849], [0.158, 3.6, 19.806], [1.017, 0.452, 23.083], [6.268, 3.953, 23.084], [0.695, 9.202, 24.895], [9.387, 0.416, 17.584], [10.048, 0.451, 24.476], [0.021, 0.83, 19.656], [4.878, 5.7, 20.869], [2.133, 9.201, 23.369], [0.263, 9.521, 17.734], [8.754, 5.703, 24.851], [1.992, 7.502, 19.456], [3.882, 3.881, 20.812], [8.175, 10.21, 19.049], [8.487, 0.094, 15.896], [2.406, 5.654, 21.245], [0.098, 5.774, 17.852], [3.639, 7.495, 20.766], [1.538, 2.144, 19.129], [8.796, 7.446, 22.891], [3.503, 9.199, 24.842], [8.796, 0.447, 22.892], [0.694, 2.202, 24.896], [1.176, 9.322, 19.488], [7.583, 9.231, 21.251], [8.937, 4.065, 20.666], [6.269, 0.454, 23.083], [3.543, 3.948, 22.885], [1.015, 3.951, 23.081], [4.796, 7.451, 24.47], [8.166, 2.21, 21.098], [7.384, 9.202, 23.376], [2.131, 2.202, 23.368], [10.15, 9.016, 20.778], [5.942, 2.202, 24.897], [5.302, 2.27, 16.842], [3.684, 8.591, 16.817], [2.367, 2.152, 21.081], [4.796, 0.45, 24.469], [10.048, 3.951, 24.475], [3.959, 0.489, 20.821], [7.871, 4.509, 18.913], [1.018, 7.451, 23.082], [6.269, 7.453, 23.085], [1.226, 5.54, 19.397], [4.796, 3.951, 24.47], [5.943, 5.701, 24.898], [4.954, 9.189, 21.03], [6.347, 9.23, 19.428], [6.184, 6.247, 17.377], [7.383, 2.202, 23.375], [3.501, 2.2, 24.839], [3.503, 5.703, 24.84], [0.696, 5.7, 24.895], [10.048, 7.45, 24.474], [2.613, 3.942, 19.135], [6.278, 5.897, 19.445], [3.545, 7.447, 22.884], [7.3, 9.527, 13.925], [0.038, 2.217, 17.295], [8.793, 3.95, 22.892], [7.383, 5.702, 23.377], [5.943, 9.204, 24.896], [8.884, 7.449, 20.839], [5.361, 4.023, 18.826], [2.635, 0.231, 19.192], [1.913, 3.793, 15.478], [5.05, 7.63, 19.148], [3.42, 5.978, 17.95], [10.432, 1.903, 14.488], [5.237, 0.379, 19.153], [7.157, 8.925, 15.598], [4.502, 6.956, 16.815], [4.142, 0.276, 17.31], [4.082, 5.796, 15.56], [6.662, 3.138, 17.689], [6.288, 9.624, 17.139], [3.559, 3.941, 16.98], [10.052, 4.554, 11.946], [8.404, 0.985, 13.726], [8.653, 5.823, 17.002], [7.587, 5.7, 21.219], [6.565, 1.948, 13.628], [2.692, 1.983, 17.429], [8.443, 7.758, 15.999], [7.711, 7.434, 19.211], [7.237, 4.07, 16.346], [9.652, 4.441, 15.496], [5.754, 7.838, 15.355], [0.295, 3.124, 15.686], [7.906, 1.964, 18.058]]}, "structure_after_r2SCAN": {"cell_angstrom": [10.5, 10.5, 30.0], "elements": "O O O Si O O Si O O Si Si Si O O Si Si O Si O Si O Si Si Si O O Si O Si O O O Si Si O O Si O O Si O O Si O O O O O O O O O O Si O Si Si O O Si O O O O O O O O Si O O O O Hf Hf O O O O O O O O Hf Hf O O Hf O O O Hf O O O O Hf Hf O O O O Hf O Hf O O O Hf O Hf Hf O O O O O Hf Hf Hf O O O Hf Hf O O Hf O Hf O O O Hf O Hf O O O O Hf O Hf O O O O O O O W W Tb O W O Tb O Tb Tb O O O O O O O O W O", "tags": "01101111001111000100001000001101110101111011110100001100111001111000101021211221222121121211111111222211122221221211122112212211122222112112221111111111111111111111111111", "positions_angstrom": [[9.99, 1.163, 5.3], [6.539, 1.218, 10.946], [3.898, 8.358, 12.78], [6.334, 0.602, 7.089], [10.034, 8.23, 9.268], [8.739, 2.478, 12.167], [8.611, 3.951, 11.645], [0.268, 9.216, 11.394], [8.33, 4.993, 7.792], [7.31, 4.896, 9.056], [10.416, 1.738, 9.206], [4.032, 8.426, 9.637], [8.23, 9.73, 10.684], [0.491, 2.847, 10.219], [10.016, 8.405, 7.68], [2.273, 7.023, 6.91], [2.165, 5.665, 6.011], [7.416, 6.503, 11.502], [5.89, 4.426, 8.376], [10.462, 2.546, 6.089], [2.137, 4.033, 8.081], [7.879, 7.685, 5.866], [3.738, 4.156, 11.712], [8.198, 4.75, 6.175], [9.816, 9.944, 7.179], [5.176, 10.099, 6.537], [4.969, 8.501, 6.759], [7.59, 0.715, 6.071], [5.732, 1.672, 12.338], [7.062, 6.246, 9.921], [8.616, 7.689, 7.304], [4.81, 2.986, 12.011], [0.888, 4.08, 11.172], [9.415, 8.616, 10.712], [2.608, 6.528, 8.434], [8.07, 3.908, 10.091], [9.007, 10.452, 5.854], [2.197, 3.717, 12.091], [3.72, 4.473, 10.108], [7.59, 0.516, 9.906], [2.472, 10.394, 11.684], [3.49, 7.952, 6.315], [4.561, 7.02, 12.083], [8.783, 7.386, 11.537], [8.871, 1.411, 9.511], [4.727, 0.458, 12.807], [8.546, 9.016, 5.102], [7.639, 5.102, 12.296], [6.987, 0.029, 8.454], [0.841, 7.789, 6.959], [8.214, 6.169, 5.332], [1.482, 3.083, 5.728], [4.1, 7.081, 10.526], [3.956, 9.817, 12.01], [6.249, 7.796, 6.021], [5.566, 3.624, 6.977], [2.518, 5.119, 9.222], [6.163, 7.226, 12.203], [0.863, 0.447, 9.498], [2.477, 4.132, 6.496], [10.492, 2.224, 7.671], [10.553, 5.944, 20.384], [4.713, 9.57, 10.584], [2.461, 8.929, 9.53], [4.111, 5.526, 12.534], [5.664, 2.043, 7.289], [4.088, 3.887, 6.348], [4.992, 8.235, 8.348], [1.502, 9.857, 10.498], [6.736, 4.058, 5.928], [1.29, 5.337, 10.235], [9.41, 3.754, 5.745], [3.987, 0.448, 22.692], [9.356, 0.335, 20.605], [2.574, 5.705, 23.177], [2.846, 9.251, 21.093], [5.357, 2.244, 20.897], [9.195, 2.206, 24.657], [9.197, 9.202, 24.658], [0.594, 3.593, 19.613], [1.459, 0.456, 22.892], [6.71, 3.957, 22.892], [1.137, 9.206, 24.704], [9.795, 0.398, 17.388], [10.491, 0.455, 24.284], [0.435, 0.831, 19.462], [5.312, 5.714, 20.705], [2.575, 9.205, 23.177], [0.657, 9.504, 17.554], [9.196, 5.707, 24.659], [2.4, 7.514, 19.28], [4.333, 3.876, 20.61], [8.593, 10.202, 18.857], [8.781, 0.048, 15.762], [2.834, 5.644, 21.044], [0.569, 5.684, 17.607], [4.059, 7.49, 20.574], [1.96, 2.14, 18.948], [9.238, 7.45, 22.7], [3.945, 9.203, 24.65], [9.239, 0.451, 22.701], [1.136, 2.206, 24.705], [1.594, 9.329, 19.297], [8.008, 9.235, 21.063], [9.383, 4.08, 20.459], [6.711, 0.458, 22.892], [3.986, 3.952, 22.694], [1.458, 3.955, 22.889], [5.238, 7.455, 24.279], [8.615, 2.224, 20.907], [7.827, 9.206, 23.185], [2.573, 2.206, 23.177], [10.566, 9.02, 20.576], [6.384, 2.206, 24.705], [5.718, 2.277, 16.722], [4.033, 8.566, 16.721], [2.805, 2.146, 20.892], [5.238, 0.454, 24.277], [10.491, 3.955, 24.283], [4.387, 0.483, 20.636], [8.31, 4.519, 18.714], [1.46, 7.454, 22.891], [6.712, 7.457, 22.894], [1.703, 5.539, 19.151], [5.238, 3.955, 24.278], [6.385, 5.705, 24.706], [5.377, 9.171, 20.839], [6.764, 9.223, 19.223], [6.532, 6.163, 17.205], [7.825, 2.206, 23.184], [3.944, 2.203, 24.648], [3.945, 5.706, 24.649], [1.138, 5.704, 24.704], [10.491, 7.454, 24.283], [3.058, 3.903, 18.939], [6.702, 5.896, 19.266], [3.988, 7.451, 22.692], [7.607, 9.445, 13.782], [0.441, 2.177, 17.052], [9.236, 3.954, 22.701], [7.826, 5.706, 23.186], [6.385, 9.208, 24.705], [9.309, 7.451, 20.645], [5.803, 4.001, 18.725], [3.061, 0.224, 19.007], [2.342, 3.627, 15.223], [5.45, 7.609, 18.952], [3.777, 5.945, 17.821], [10.724, 1.818, 14.245], [5.658, 0.388, 18.987], [7.521, 8.875, 15.463], [4.858, 6.942, 16.68], [4.528, 0.264, 17.138], [4.385, 5.829, 15.404], [7.093, 3.133, 17.55], [6.665, 9.557, 17.031], [3.969, 3.914, 16.755], [10.093, 4.591, 11.95], [8.595, 0.958, 13.585], [9.108, 5.754, 16.752], [8.027, 5.704, 21.032], [6.655, 1.822, 13.631], [3.076, 1.966, 17.244], [8.824, 7.716, 15.82], [8.119, 7.439, 19.028], [7.68, 4.008, 16.167], [10.098, 4.398, 15.248], [6.1, 7.805, 15.249], [0.69, 3.034, 15.419], [8.338, 1.959, 17.914]]}, "notes_on_the_results": {"known_limit": "Where our DFT code holds a lanthanide's 4f shell in the core, it uses pslibrary's PAW files with an added f projector. That projector was set by agreement with VASP, so a repeat in VASP isn't wholly independent. "}, "run_times": ["melt and quench of 2 cells with the learned potential PET-MAD, 64 runs (170 atoms): 2,822 to 5,839 s each on 4 vCPUs (AMD EPYC, Intel Xeon).", "r²SCAN relaxation in our DFT code, 128 runs (170 atoms): 163 to 1,241 s each on 16 vCPUs (AMD EPYC, Intel Xeon).", "HSE06 single point in our DFT code, 3 runs (170 atoms): 606 to 1,069 s each on 16 vCPUs (AMD EPYC, Intel Xeon)."]}